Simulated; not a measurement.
{"formula": "Ca2OsIO6", "space_group": "C2/m", "property": "orbital make-up of the electronic states", "method": {"name": "r²SCAN, with Löwdin's projections of the states", "program": "our DFT code", "known_error": "In our tests on 61 crystals, our DFT code and VASP agreed within 0.05 eV on a centre and 1 point on a share nine times in ten, but another choice of orbitals often changes a share by 10 to 60% of itself, and typically moves a centre by 0.1 eV, or by 0.3 for an early metal's d and 0.7 for a metal's p."}, "notes": ["Our DFT code projects the states on free atoms' orbitals, made orthogonal by Löwdin's method, and our own script averages over energy, so counts and shares are approximate.", "A shell's centre is the mean energy of the middle 80% of its filled states, over all its element's atoms, and its marks are the means around their 10% and 90% points. Its count includes its share of the bonds, so a formally empty shell has one too.", "What a shell has below the lowest energy that is counted, as in the 2s bands of N, O and F, is left out, so its count can be short.", "Energies are from the valence-band top, and states are counted down to −12 eV. A shell may have gaps between its marks, so its centre is a mean and needn't be a level. Weight in a distant band can pull a mark far out, and the centre too.", "The shares of the highest filled and the lowest empty state are means over any states that are degenerate with them. Those within 0.3 eV can differ, since a flatter band nearby can outweigh that state.", "The rest of the states lies in shells that aren't named, such as most elements' outer s, or in no orbital, as between the atoms. Most metals' empty p shells aren't projected on, so their neighbours' counts and shares take in part of that weight.", "The empty d shell of Ca is projected on for the shares, and not for the counts.", "The d shell of Ca is wide enough to take in part of the neighbours' states, so its weight in the filled states can be too high.", "These states are calculated without spin–orbit coupling, which would split I 5p and Os 5d.", "The remaining notes are on the crystal's structure and ground state.", "The magnetic orders were compared without spin–orbit coupling, which is strong on Os, and can change which is lowest.", "r²SCAN can choose the wrong magnetic order, or give one to a crystal that really has none."], "caution": "The crystal's structure or ground state is in some doubt; see the notes after the results.", "values": {"filled_shells": {"Os 5d": {"electrons_per_atom": 4.8, "centre_eV": -6.11, "lower_mark_eV": -7.1, "upper_mark_eV": -1.8}, "I 5p": {"electrons_per_atom": 4.4, "centre_eV": -2.74, "lower_mark_eV": -6.3, "upper_mark_eV": -1.2}, "O 2p": {"electrons_per_atom": 4.9, "centre_eV": -3.65, "lower_mark_eV": -6.7, "upper_mark_eV": -1.7}}, "shares_within_0.3_eV_of_the_valence_band_top_percent": {"O 2p": 48, "Os 5d": 40, "I 5p": 6, "Ca 3d": 3, "the rest": 4}, "shares_within_0.3_eV_of_the_conduction_band_bottom_percent": {"Os 5d": 46, "O 2p": 44, "I 5p": 3, "Ca 3d": 2, "the rest": 4}, "shares_of_the_highest_filled_state_percent": {"O 2p": 50, "Os 5d": 40, "I 5p": 4, "Ca 3d": 2, "the rest": 4}, "shares_of_the_lowest_empty_state_percent": {"Os 5d": 51, "O 2p": 39, "Ca 3d": 2, "I 5p": 1, "the rest": 8}}, "structure": {"cell": {"a": 7.173, "b": 8.837, "c": 5.359, "beta": 119.28}, "sites": [["Ca", "4g", 0, 0.2229, 0], ["Os", "2c", 0, 0, 0.5], ["I", "2d", 0, 0.5, 0.5], ["O", "4i", 0.1565, 0, 0.2896], ["O", "8j", 0.1778, 0.1493, 0.7437]], "relaxed_in": "r²SCAN", "starting_structure": "a calculated one from the Open Quantum Materials Database"}, "ground_state": {"method": "r²SCAN", "program": "our DFT code", "energy_above_hull_meV_per_atom": 36, "magnetic_order": "antiferromagnetic"}, "notes_on_the_results": {"notes": ["The remaining notes are on the crystal's structure and ground state.", "The crystal's relaxation began in space group P-1 with 10 atoms in the primitive cell, and ended within 0.03 Å of the higher symmetry of space group C2/m.", "Without a U, the gap in r²SCAN of a compound with moments on an open d shell can be several times too narrow."]}, "run_times": {"this_property": ["Our DFT code, r²SCAN single point with density of states, 2 runs (20 atoms, 120 k-points, 770-point k-mesh for the density of states, spin-polarised): 1.8 to 2.8 min each on 16 vCPUs.", "Of these, the runs added for the analysis of the shells (methods run: r²SCAN) used 29 vCPU-minutes.", "Of these, the runs added for the analysis of the band edges (methods run: r²SCAN) used 44 vCPU-minutes.", "A calculation may also rest on runs that weren't added for it."]}}